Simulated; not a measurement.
{"material": "amorphous SiO₂/largely crystalline HfO₂ with an oxide layer of 75% Pb and 25% Th", "family": "dipole layers between amorphous silica and largely crystalline hafnia", "design": {"dopant": "Pb", "codopant": "Th", "share": 25}, "added_cations_1e14_per_cm2": {"Pb": 5.44, "Th": 1.81}, "method": "Learned potentials made this structure. NEP89 quenched the two films, and PET-MAD relaxed them, and then, with every mass set to 25 u, melted the middle of the stack at 5000 K, held it at 3200 K for 4.5 ps, cooled it to 1400 K in 9 ps and then to 100 K, and relaxed it. r²SCAN at 500 eV (PAW, Γ point, dipole correction) then relaxed it for up to 12 steps, towards 0.12 eV/Å. Atoms tagged 0 stayed where the potentials put them, and those tagged 2 moved as one body. The undoped stacks' and crystalline oxides' values were calculated beforehand in the DFT code, with the same PAW files. A threshold shift is the vacuum step of a blank, which is the same stack with a layer of HfO₂, less this stack's.", "check_against_measurements": "This method missed its check: for six elements, differences between mean shifts were 0.32 V off, where 0.25 was allowed and predicting no change gives 0.44. That supports a large change's direction, and not its size. The other quantities are unchecked. No measured shift was compared for Pb. No measured shift was compared for Th.", "limits": "There is no silicon channel, gate metal or fixed charge, and the layer was put at the interface by hand. The potentials have no explicit long-range electrostatics. PET-MAD's energies favour large dipoles more than r²SCAN's do, so it probably exaggerates differences between layers. The slab's free faces can set its gap. The melt's height is fixed by an assumed volume for each oxide, which the added thickness mostly repeats.", "note": "This is one small glass. Its step scatters from glass to glass by 0.6 to 1.2 V, depending on the layer, so only the mean of many is a prediction. A state's shares are as the DFT code divides it among the atoms, and another division would give other shares.", "zero_of_the_shifts": "The blank only adds HfO₂ to HfO₂, which should shift nothing, yet its vacuum step lies 0.26 ± 0.05 V from that of the stack with no layer, for an unknown cause. So the zero of these shifts is unsure by about that much, and those from the blank were mostly more negative than the measured ones.", "threshold_shift_of_all_cells_V": {"mean": -0.705, "standard_error": 0.078, "cells": 128, "mean_from_the_stack_with_no_layer": -0.44}, "r2SCAN": {"vacuum_step_hafnia_less_silica_eV": -1.114, "slab_gap_eV": 3.268, "highest_filled_state_shares": {"O": 0.9, "Si": 0.01, "Hf": 0.03, "Pb": 0.04, "Th": 0.03}, "lowest_empty_state_shares": {"O": 0.38, "Si": 0.01, "Hf": 0.08, "Pb": 0.52, "Th": 0.01}, "threshold_shift_V": -0.576, "largest_force_left_eV_per_angstrom": 0.139, "dopants": {"Pb": {"effective_coordination_number": 2.76, "oxygen_bond_angstrom": 2.288, "share_of_its_oxygens_on_Si": 0.71, "share_of_its_oxygens_on_Hf": 0.47}, "Th": {"effective_coordination_number": 6.2, "oxygen_bond_angstrom": 2.351, "share_of_its_oxygens_on_Si": 0.29, "share_of_its_oxygens_on_Hf": 0.79}}, "Si_O_Si_bridges": 40, "oxygens_on_one_Si": 16, "O_O_bonds": 0}, "structure_from_the_learned_potentials": {"cell_angstrom": [10.5, 10.5, 30.0], "elements": "O O O O O O O O O Si O O Si Si O Si Si Si O O O O O O O Si O O O O O Si O O O O O O O O O O Si Si Si O Si O O O Si O O O Si Si O O Si Si Si O Si O Si Si O O Si O Si Si O Hf O O O O O O O Hf Hf O O O Hf Hf O Hf O O O Hf Hf O Hf O O O Hf O O O O O O Hf O O O O Hf O O Hf O Hf Hf O O O O Hf O Hf O O O O O Hf O Hf Hf O Hf Hf O Hf O Hf O O O Pb Pb Th O O Pb Pb O O O Pb O Th O Pb O O", "tags": "100100010010101110101101110110001101111000110010000000101110111110110000222121121221112121122211111112121211212221111122122112111222221221222122111111111111111111", "positions_angstrom": [[0.79, 0.572, 10.382], [7.977, 2.748, 7.036], [0.426, 9.484, 7.618], [6.729, 1.75, 12.2], [2.584, 2.646, 5.908], [4.185, 0.449, 6.369], [9.515, 9.741, 5.431], [1.638, 5.834, 10.058], [2.039, 4.202, 7.934], [7.746, 1.691, 8.231], [0.496, 9.237, 12.256], [6.371, 1.012, 7.774], [2.257, 0.855, 9.672], [0.568, 9.525, 5.991], [9.518, 5.74, 20.499], [5.301, 4.931, 9.853], [9.274, 3.543, 16.96], [9.56, 9.828, 8.406], [5.422, 8.59, 10.751], [1.297, 8.131, 5.494], [8.378, 6.181, 10.267], [5.413, 0.69, 10.262], [8.597, 4.931, 5.794], [7.478, 7.324, 12.238], [7.493, 2.231, 9.736], [1.229, 5.789, 11.622], [0.085, 3.268, 6.406], [8.018, 4.768, 12.667], [1.683, 4.395, 12.275], [8.351, 9.051, 7.65], [9.152, 0.88, 8.235], [5.559, 10.349, 7.027], [7.846, 2.806, 16.838], [10.149, 6.058, 11.926], [2.138, 6.81, 7.67], [2.78, 2.162, 10.413], [9.547, 9.317, 9.946], [5.478, 5.983, 11.068], [10.236, 7.472, 14.153], [9.245, 4.48, 8.378], [2.243, 1.184, 8.06], [7.773, 6.522, 7.745], [8.512, 6.049, 11.862], [5.793, 7.41, 11.818], [9.147, 3.828, 6.87], [1.614, 5.299, 5.611], [6.2, 2.029, 10.69], [8.038, 7.598, 5.408], [1.598, 0.23, 5.658], [6.657, 4.666, 9.005], [1.607, 3.85, 6.416], [4.051, 5.562, 8.928], [10.165, 6.702, 6.774], [6.602, 9.758, 5.887], [7.746, 0.717, 13.028], [1.216, 6.734, 6.335], [1.807, 8.65, 14.6], [5.111, 7.626, 13.23], [4.803, 9.743, 9.801], [2.69, 1.112, 6.491], [3.105, 3.965, 17.548], [1.912, 4.468, 18.609], [10.212, 10.146, 11.182], [3.193, 10.009, 9.906], [1.001, 8.108, 13.3], [8.066, 5.465, 8.926], [5.216, 3.405, 10.621], [9.009, 0.414, 11.987], [8.619, 6.443, 6.372], [5.19, 9.317, 8.259], [2.451, 5.576, 8.682], [8.099, 9.102, 6.038], [5.598, 4.038, 22.774], [4.129, 7.538, 24.162], [2.833, 2.291, 24.537], [6.989, 5.912, 20.839], [5.275, 9.288, 24.587], [9.657, 9.336, 20.839], [9.766, 7.691, 18.899], [8.128, 4.039, 22.584], [8.295, 1.605, 14.275], [6.715, 5.788, 23.065], [1.464, 2.291, 23.062], [9.424, 2.366, 20.367], [10.321, 2.281, 17.061], [1.699, 5.694, 20.922], [1.466, 9.29, 23.059], [0.348, 5.94, 18.916], [0.026, 2.288, 24.588], [2.917, 0.761, 20.502], [4.525, 7.985, 19.252], [2.834, 9.293, 24.534], [2.832, 5.794, 24.536], [4.128, 0.538, 24.164], [8.373, 4.025, 20.4], [1.732, 0.636, 18.884], [2.886, 3.945, 20.489], [3.168, 0.274, 16.028], [9.641, 4.343, 15.564], [1.703, 2.354, 20.95], [5.991, 9.391, 18.886], [2.879, 7.54, 22.577], [2.053, 9.331, 20.859], [5.273, 5.787, 24.587], [1.354, 9.252, 17.298], [8.083, 5.791, 24.541], [6.996, 2.226, 21.024], [1.429, 0.981, 16.899], [0.348, 4.04, 22.775], [7.003, 9.3, 20.776], [0.35, 7.54, 22.774], [0.027, 9.29, 24.587], [9.379, 7.539, 24.167], [0.5, 6.593, 16.858], [8.621, 8.873, 16.273], [10.484, 8.451, 15.969], [1.753, 7.467, 19.094], [0.564, 9.268, 19.281], [4.127, 4.037, 24.165], [8.129, 0.54, 22.582], [2.494, 2.896, 16.511], [8.085, 2.292, 24.542], [8.13, 7.538, 22.583], [8.564, 0.583, 20.409], [6.736, 3.883, 19.111], [6.716, 2.29, 23.067], [4.055, 3.202, 18.666], [7.098, 7.63, 18.737], [4.184, 5.584, 20.35], [2.878, 0.54, 22.578], [5.6, 0.54, 22.775], [9.381, 0.538, 24.166], [0.35, 0.54, 22.771], [1.464, 5.791, 23.061], [3.06, 7.328, 20.505], [5.275, 2.289, 24.592], [6.716, 9.289, 23.064], [5.676, 2.15, 19.556], [5.602, 7.539, 22.774], [9.378, 4.039, 24.169], [8.084, 9.292, 24.54], [8.369, 7.578, 20.427], [2.876, 4.04, 22.58], [0.026, 5.79, 24.589], [5.928, 9.916, 16.896], [9.511, 3.326, 13.414], [3.269, 2.903, 12.298], [8.447, 0.598, 16.613], [6.964, 9.996, 13.717], [4.006, 5.227, 17.093], [5.103, 1.063, 15.617], [1.131, 5.318, 15.215], [4.25, 2.368, 20.961], [1.89, 7.027, 12.47], [7.106, 0.736, 18.895], [6.928, 7.899, 14.587], [9.579, 0.037, 18.597], [5.703, 5.845, 18.758], [9.384, 4.503, 18.291], [3.299, 8.537, 16.296], [4.58, 0.315, 19.423], [0.029, 0.094, 15.706]]}, "structure_after_r2SCAN": {"cell_angstrom": [10.5, 10.5, 30.0], "elements": "O O O O O O O O O Si O O Si Si O Si Si Si O O O O O O O Si O O O O O Si O O O O O O O O O O Si Si Si O Si O O O Si O O O Si Si O O Si Si Si O Si O Si Si O O Si O Si Si O Hf O O O O O O O Hf Hf O O O Hf Hf O Hf O O O Hf Hf O Hf O O O Hf O O O O O O Hf O O O O Hf O O Hf O Hf Hf O O O O Hf O Hf O O O O O Hf O Hf Hf O Hf Hf O Hf O Hf O O O Pb Pb Th O O Pb Pb O O O Pb O Th O Pb O O", "tags": "100100010010101110101101110110001101111000110010000000101110111110110000222121121221112121122211111112121211212221111122122112111222221221222122111111111111111111", "positions_angstrom": [[0.782, 0.706, 10.246], [7.977, 2.748, 7.036], [0.426, 9.484, 7.618], [6.76, 1.97, 12.183], [2.584, 2.646, 5.908], [4.185, 0.449, 6.369], [9.515, 9.741, 5.431], [1.617, 5.812, 10.026], [2.039, 4.202, 7.934], [7.746, 1.691, 8.231], [0.576, 9.498, 12.197], [6.371, 1.012, 7.774], [2.285, 0.944, 9.666], [0.568, 9.525, 5.991], [10.654, 6.532, 20.165], [5.321, 5.005, 9.864], [10.388, 4.212, 16.683], [9.56, 9.828, 8.406], [5.39, 8.66, 10.785], [1.297, 8.131, 5.494], [8.454, 6.038, 10.308], [5.438, 0.75, 10.277], [8.597, 4.931, 5.794], [7.603, 7.556, 12.076], [7.478, 2.282, 9.707], [1.3, 6.086, 11.578], [0.085, 3.268, 6.406], [8.34, 5.16, 12.912], [1.644, 4.736, 12.407], [8.351, 9.051, 7.65], [9.152, 0.88, 8.235], [5.559, 10.349, 7.027], [8.968, 3.477, 16.417], [10.281, 6.592, 11.85], [2.138, 6.81, 7.67], [2.781, 2.264, 10.418], [9.569, 9.368, 9.96], [5.557, 6.078, 11.065], [10.996, 7.736, 14.184], [9.245, 4.48, 8.378], [2.243, 1.184, 8.06], [7.773, 6.522, 7.745], [8.676, 6.308, 11.863], [5.898, 7.515, 11.832], [9.147, 3.828, 6.87], [1.614, 5.299, 5.611], [6.193, 2.119, 10.672], [8.038, 7.598, 5.408], [1.598, 0.23, 5.658], [6.657, 4.666, 9.005], [1.607, 3.85, 6.416], [4.051, 5.562, 8.928], [10.165, 6.702, 6.774], [6.602, 9.758, 5.887], [7.854, 0.94, 12.907], [1.216, 6.734, 6.335], [2.417, 9.231, 14.142], [5.379, 7.697, 13.32], [4.815, 9.803, 9.808], [2.69, 1.112, 6.491], [4.263, 4.715, 17.247], [3.057, 5.218, 18.287], [10.244, 10.32, 11.103], [3.213, 10.104, 9.931], [1.447, 8.476, 13.084], [8.066, 5.465, 8.926], [5.197, 3.486, 10.625], [9.095, 0.686, 11.849], [8.619, 6.443, 6.372], [5.19, 9.317, 8.259], [2.451, 5.576, 8.682], [8.099, 9.102, 6.038], [6.78, 4.817, 22.466], [5.311, 8.317, 23.853], [4.015, 3.07, 24.228], [8.138, 6.679, 20.521], [6.457, 10.067, 24.278], [10.807, 10.06, 20.512], [10.864, 8.452, 18.471], [9.31, 4.818, 22.276], [8.408, 1.756, 14.194], [7.897, 6.567, 22.756], [2.646, 3.07, 22.753], [10.568, 3.111, 20.055], [11.477, 3.009, 16.739], [2.85, 6.447, 20.621], [2.648, 10.069, 22.751], [1.489, 6.669, 18.588], [1.208, 3.067, 24.28], [4.025, 1.523, 20.19], [5.627, 8.725, 18.961], [4.016, 10.072, 24.226], [4.014, 6.573, 24.227], [5.31, 1.317, 23.856], [9.529, 4.78, 20.074], [2.894, 1.292, 18.527], [4.042, 4.714, 20.185], [3.968, 0.976, 15.38], [10.68, 5.037, 15.294], [2.846, 3.123, 20.621], [7.044, 10.139, 18.621], [4.06, 8.319, 22.268], [3.193, 10.092, 20.562], [6.455, 6.566, 24.278], [2.346, 9.914, 16.922], [9.265, 6.57, 24.232], [8.16, 3.008, 20.72], [2.363, 1.566, 16.56], [1.53, 4.82, 22.466], [8.147, 10.076, 20.49], [1.531, 8.319, 22.465], [1.209, 10.069, 24.278], [10.561, 8.318, 23.858], [1.603, 7.205, 16.602], [9.426, 9.448, 15.934], [11.304, 8.997, 15.828], [2.85, 8.217, 18.808], [1.702, 9.999, 18.963], [5.309, 4.816, 23.856], [9.311, 1.319, 22.274], [3.74, 3.541, 16.263], [9.267, 3.071, 24.233], [9.312, 8.318, 22.274], [9.71, 1.33, 20.097], [7.894, 4.631, 18.788], [7.898, 3.069, 22.758], [5.223, 3.998, 18.394], [8.198, 8.408, 18.442], [5.326, 6.354, 20.058], [4.06, 1.319, 22.27], [6.782, 1.319, 22.466], [10.563, 1.317, 23.857], [1.532, 1.319, 22.462], [2.646, 6.57, 22.752], [4.175, 8.084, 20.206], [6.457, 3.068, 24.283], [7.898, 10.068, 22.756], [6.814, 2.918, 19.292], [6.784, 8.318, 22.465], [10.56, 4.818, 23.86], [9.266, 10.071, 24.231], [9.503, 8.34, 20.089], [4.058, 4.819, 22.272], [1.208, 6.569, 24.281], [6.9, 10.725, 16.686], [9.835, 3.704, 13.55], [3.238, 3.067, 12.291], [9.32, 1.176, 16.375], [7.079, 10.13, 13.376], [5.16, 5.981, 16.794], [5.852, 2.054, 15.613], [2.167, 5.926, 14.892], [5.391, 3.143, 20.677], [2.178, 7.357, 12.141], [8.226, 1.482, 18.615], [7.398, 8.29, 14.459], [10.708, 0.778, 18.276], [6.826, 6.596, 18.468], [10.501, 5.164, 18.019], [4.167, 9.227, 15.551], [5.71, 1.093, 19.185], [0.856, 0.695, 15.443]]}, "run_times": ["melt and quench of 2 cells with the learned potential PET-MAD, 64 runs (162 atoms): 2,107 to 6,017 s each on 4 vCPUs (AMD EPYC, Intel Xeon).", "r²SCAN relaxation, 128 runs (162 atoms): 150 to 1,161 s each on 16 vCPUs (AMD EPYC, Intel Xeon).", "HSE06 single point, 4 runs (162 atoms): 513 to 1,019 s each on 16 vCPUs (AMD EPYC, Intel Xeon)."]}